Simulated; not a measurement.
{"formula": "Cu3Au", "space_group": "Pm-3m", "property": "sound speeds, the Debye temperature, and rough estimates of the thermal conductivity", "method": {"name": "Christoffel's equation for sound, starting from the crystal as relaxed in vdW-DF2", "program": "VASP 6.6.1", "run_in": "vdW-DF2", "by_quantity": ["Debye temperature, longitudinal speed of sound, transverse speed of sound: vdW-DF2, from the elastic constants"], "in_general": "The elastic constants, from strained cells in the ground state's own method, give the speeds and the Debye temperature. Cahill's model gives the conductivity of a glass, and Slack's formula a rough one for the crystal, with no scattering calculated and the anharmonicity guessed from Poisson's ratio. In our test on 51 measured crystals, with r²SCAN's elastic constants, Slack's was typically off by a factor of 2.6, either way. The ground state's own program gives the stresses. Our own scripts fit the elastic constants to them, and apply the published formulas."}, "values": {"longitudinal_sound_speed_of_a_polycrystal_in_km/s": 3.46, "shear_sound_speed_of_a_polycrystal_in_km/s": 1.48, "Debye_mean_of_the_sound_speeds_in_km/s": 1.66, "highest_sound_speed_in_any_direction_in_km/s": 3.63, "lowest_sound_speed_in_any_direction_in_km/s": 1.15, "acoustic_impedance_of_a_polycrystal_in_MRayl": 36.9, "Debye_temperature_from_the_elastic_constants_in_K": 200, "least_lattice_thermal_conductivity_at_300_K_by_Cahill's_model_in_W/(m_K)": 0.56, "lattice_thermal_conductivity_at_300_K_by_Slack's_formula_in_W/(m_K)": null}, "structure": {"cell": {"a": 3.923}, "sites": [["Cu", "3c", 0, 0.5, 0.5], ["Au", "1a", 0, 0, 0]], "relaxed_in": "vdW-DF2", "starting_structure": "a measured one from the Crystallography Open Database"}, "notes_on_the_results": {"notes": ["Sound, from the elastic constants by VASP's vdW-DF2: in a polycrystal 3.46 km/s lengthwise and 1.48 in shear, from a bulk modulus of 96.6 GPa, a shear modulus of 23.3 GPa and a density of 10.66 g/cm³. Its acoustic impedance is 36.9 MRayl.", "The three waves' speeds in km/s are 3.29, 1.75 and 1.75 along a. Over all directions they range from 1.15 to 3.63.", "Debye temperature: 200 K, from a mean speed of 1.66 km/s, which is over the single crystal's directions and weights the slowest waves most.", "Cahill's model gives 0.56 W/(m K) at 300 K for the conductivity that its lattice would have as a glass, which is roughly the least that it could have.", "In vdW-DF2 it is a metal, whose electrons carry and scatter heat, so Slack's estimate is left out."]}, "run_times": {"this_calculation": ["The learned potential PET-OMat, finite-difference Hessian to precondition DFT's relaxation, 2 runs (4 atoms): 1 s each on 4 vCPUs (AMD EPYC).", "VASP, vdW-DF2 relaxation in a fixed cell for the elastic constants, 2 runs (4 atoms, 19×19×19 k-mesh, 1 step): 5.4 to 6.0 min each on 16 vCPUs (Intel Xeon).", "Together these used 3.0 vCPU-hours."]}}